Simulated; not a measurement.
{"formula": "Ba3Sn2P4", "space_group": "C2/c", "property": "relaxed structure and formation energy", "method": {"name": "r²SCAN+rVV10", "program": "dft"}, "notes": ["A learned potential took the relaxation's first steps, and DFT finished it. No distortion of lower symmetry was looked for, except any that an order of spins or orbitals brings, so the crystal may be unstable against one.", "The values with spin–orbit coupling rest on a further run, with no atom moved. All the others leave it out.", "The hull is built from a list of measured and predicted phases of these elements, in the same method. Most of those were relaxed by a learned potential and then loosely by DFT, which in a few left the potential's cell as it was.", "A label such as Ba1 counts that element's sites, in the structure's order.", "The formation energy is relative to bcc Ba, grey Sn and black P (measured enthalpies usually start from red P or else from white P, which lies higher)."], "caution": "Some of these results are doubtful; see the notes after them.", "values": {"formation_energy_eV_per_atom": -0.866, "energy_above_hull_meV_per_atom": 98, "cohesive_energy_eV_per_atom": 3.95, "band_gap_eV": 0.15, "gap_is_direct": false, "least_direct_gap_eV": 0.17, "density_g_per_cm3": 4.49, "volume_Å3_per_atom": 31.76, "magnetic_order": "none", "formation_energy_with_spin_orbit_eV_per_atom": -0.865, "band_gap_with_spin_orbit_eV": 0.15, "least_direct_gap_with_spin_orbit_eV": 0.17, "dimensions_of_bonding": 3, "is_polar": false, "nearest_neighbours_Å": {"Sn–P": 2.45, "Ba–P": 3.16}, "neighbours": {"Ba1": "6 P (2 at 3.19, 2 at 3.32 and 2 at 3.62 Å)", "Ba2": "6 P at 3.16 to 3.45 Å", "Sn": "3 P (1 at 2.45, 1 at 2.55 and 1 at 2.64 Å) and 1 Sn at 2.86 Å [SnP₃, with angles of 106, 111 and 124°]", "P1": "1 Sn at 2.45 Å and 5 Ba at 3.16 to 3.45 Å", "P2": "2 Sn at 2.55 and 2.64 Å (135° apart) and 4 Ba at 3.28 to 3.62 Å"}, "shortest_distances_of_other_pairs_Å": {"Ba–Sn": 3.75}, "lowest_mixture_of_other_formulas": [{"formula": "Ba5Sn2P6", "space_group": "Pbam", "share_of_atoms": 0.722, "formation_energy_eV_per_atom": -1.05, "structure_is_by_analogy": true}, {"formula": "BaSn2P2", "space_group": "R-3m", "share_of_atoms": 0.278, "formation_energy_eV_per_atom": -0.613, "structure_is_from": "Alexandria"}], "energy_above_that_mixture_meV_per_atom": 63}, "measured": ["Measured on Ba3Sn2P4 (P21): volume 30.63 Å³/atom (diffraction)."], "structure": {"cell": {"a": 15.941, "b": 8.82, "c": 8.134, "beta": 91.07}, "sites": [["Ba", "4e", 0, 0.0179, 0.25], ["Ba", "8f", 0.1284, 0.4047, 0.8824], ["Sn", "8f", 0.1827, 0.1434, 0.5131], ["P", "8f", 0.0473, 0.2745, 0.5129], ["P", "8f", 0.2186, 0.0754, 0.8223]], "relaxed_in": "r²SCAN+rVV10", "before_relaxation": {"source": "a calculated one from the Alexandria database", "space_group": "C2/c", "cell": {"a": 16.102, "b": 8.86, "c": 8.29, "beta": 91.32}, "sites": [["Ba", "4e", 0, 0.019, 0.25], ["Ba", "8f", 0.1286, 0.4044, 0.8807], ["Sn", "8f", 0.1824, 0.1421, 0.5138], ["P", "8f", 0.0471, 0.274, 0.5146], ["P", "8f", 0.2192, 0.0745, 0.821]]}}, "notes_on_the_results": {"notes": ["With a gap as narrow as this crystal's, r²SCAN+rVV10 can put the wrong valley lowest, as it does in Ge.", "Through its 6 P, Ba1 shares faces with 2 Ba, edges with 2 Ba and 4 Sn, and corners with 12 Ba (Ba–P–Ba 104 to 162°). Through its 6 P, Ba2 shares a face with 1 Ba, edges with 5 Ba and 2 Sn, and corners with 8 Ba (Ba–P–Ba 104 to 162°) and 5 Sn. Through its 3 P, Sn shares edges with 4 Ba, and corners with 5 Ba and 2 Sn (Sn–P–Sn 135°).", "The crystal lies 98 meV per atom above another structure of this formula, a measured one (COD 2101314) in space group P2_1/c. That structure has a formation energy of −0.964 eV per atom and 30.9 Å³ per atom, and is listed with 36 atoms in its primitive cell. On its own mesh of k-points, that structure's gap is 1.0 eV in r²SCAN+rVV10 (a full calculation, which looks between those k-points, may find it up to 1 eV narrower, or closed).", "No moments survive from a start with parallel spins.", "The band gap is indirect, from the zone-boundary point k = (1, 0, 0) to a point near k = (0.8, 0, −0.12). At their nearest, the two edges' k-points lie 0.12 Å⁻¹ apart. The least direct gap lies at a point near k = (0.85, 0, −0.1). Here k is in the reciprocal axes of the conventional cell.", "Spin–orbit coupling changes the gap by at most a third, and on average narrows the direct gaps by under a third of the least one, so the bands are taken not to be inverted by it.", "In r²SCAN+rVV10, a gap as narrow as this crystal's is often half the real one, or less."], "on_the_method": {"known_error": "On compounds with a large volume per atom in our tests, it missed measured formation enthalpies by 0.06 eV per atom and volumes by 1.7% on average. Its competing phases and elements may have used any of our builds. Put on one zero, their energies agreed within 0.13 meV per atom in nine of ten, but about one magnetic run in fifty ended in another state."}}, "run_times": {"relaxation_and_ground_state": ["The learned potential PET-MAD, first guess at the structure, which DFT may not use (18 atoms): 13 s on 4 vCPUs (AMD EPYC).", "r²SCAN+rVV10 single point, 3 runs (18 atoms): from 8 s (18 k-points, spin-polarised) to 16 s (24 k-points, spin-polarised, light settings) on 16 vCPUs, summing to 35 s.", "r²SCAN+rVV10 single point, 2 runs (18 atoms, 24 k-points): 8 s (light settings) and 11 s on 4 vCPUs (AMD EPYC).", "r²SCAN+rVV10 relaxation (18 atoms, 36 k-points, 6 steps): 12 s on 16 vCPUs (AMD EPYC).", "r²SCAN+rVV10 single point with band energies, 3 runs (18 atoms, 48 k-points): from 8 s (bands at 17 k-points) to 25 s (bands at 75 k-points) on 16 vCPUs (AMD EPYC), summing to 50 s.", "r²SCAN+rVV10+SOC single point with band energies, 2 runs (18 atoms, 24 k-points): 18 s (bands at 13 k-points) and 30 s (with a search for the band edges over many further k-points) on 16 vCPUs (AMD EPYC).", "Together these used 41 vCPU-minutes."]}}